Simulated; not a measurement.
{"material": "amorphous Ge₀.₈B₀.₂O₁.₉ on GaN", "family": "amorphous insulators on GaN and silicon carbide", "design": {"channel": "GaN", "host": "Ge", "guest": "B", "share": 0.2, "nitrogen": 0}, "what": "one periodic stack of amorphous Ge₀.₈B₀.₂O₁.₉ and GaN(0001), with two interfaces", "formula": "Ga120B8Ge32H18N120O85", "method": "Quenched from the melt with the learned potential PET-MAD, and partly relaxed in r²SCAN with the channel's inner planes held. The barriers use this stack's line-up, HSE06 edges for the channel, and dielectric-dependent PBE0 edges for the vibrating glass. The channel is two mirrored halves, whose backs are capped with hydrogen and face each other across a gap.", "check_against_measurements": {"summary": "Barriers for holes were compared with 18 photoemission values from three groups, mostly of simple oxides on GaN. A change of insulator within one group's values was 0.63 eV off, against 1.03 eV for predicting no change, but among the metal oxides alone it was hardly better than predicting no change. Barriers for electrons failed the same check (1.6 eV off, no better than no change), and oxynitrides, the interface's own dipole and the other properties are unchecked.", "properties": {"barrier for holes": {"bar": "missed, with an error in a change of 0.63 eV, where 0.5 was allowed and predicting no change gives 1.03", "least_change_taken_as_resolved": "0.65 eV"}}, "failed": {"barrier for electrons": "an error in a change of 1.63 eV, against a bar of 0.50 and 1.60 for predicting no change"}}, "known_limit": "Against 12 measured cases on GaN and SiC, ten of this method's conduction edges were within about 0.8 eV, as often high as low. MgO's was about 3 eV too low, and that of an oxide of Al and Ti 1.5 eV too high. So a change in the barrier for electrons between insulators was no better than predicting none.", "caveats": ["By our own rule, a cell is partly crystallised if its cations' strongest Bragg peak is over half a perfect crystal's. Glassy ones have 0.15 to 0.4 of it, and some lie between.", "The hybrid's gaps of these glasses can miss those of real films by about 2 eV either way. Silica's is 9.9 eV against a measured 8.9 (Afanas'ev and Stesmans, 2000), and MgO's barriers on GaN are 2.3 eV for holes and 0.1 for electrons, against a measured 1.2 and 2.8 (Supardan and colleagues, 2019)."], "quench_ps": 13.8, "partly_crystallised": false, "strongest_bragg_peak_of_the_cations": 0.189, "barriers_ev": {"electrons": 1.768, "holes": 2.407}, "r2scan_gap_at_one_k_point_ev": 2.385, "largest_force_left_ev_angstrom": 0.046, "structure_from_learned_potential": {"lattice_angstrom": [[9.567, 5.524, 0.0], [-9.567, 5.524, 0.0], [0.0, 0.0, 47.817]], "sites_fractional": [["Ga", 0.9928, 0.4975, 0.5882], ["Ga", 0.1663, 0.8348, 0.5873], ["Ga", 0.9978, 0.996, 0.5891], ["Ga", 0.1653, 0.3318, 0.588], ["Ga", 0.3286, 0.665, 0.586], ["Ga", 0.3375, 0.1666, 0.588], ["Ga", 0.4952, 0.4999, 0.5842], ["Ga", 0.6618, 0.8344, 0.5811], ["Ga", 0.5023, 0.9964, 0.5867], ["Ga", 0.663, 0.3335, 0.5857], ["Ga", 0.8309, 0.666, 0.584], ["Ga", 0.837, 0.1677, 0.5872], ["N", 0.1603, 0.6644, 0.5743], ["N", 0.3377, 0.0009, 0.5738], ["N", 0.1668, 0.1637, 0.5753], ["N", 0.3294, 0.4983, 0.5724], ["N", 0.4929, 0.8297, 0.5713], ["N", 0.4987, 0.3354, 0.5729], ["N", 0.6622, 0.666, 0.5716], ["N", 0.8344, 0.9998, 0.573], ["N", 0.6688, 0.1683, 0.5741], ["N", 0.8289, 0.4976, 0.5726], ["N", 0.9988, 0.8324, 0.5729], ["N", 0.0017, 0.3359, 0.5737], ["Ga", 0.1652, 0.6663, 0.5332], ["Ga", 0.334, 0.0001, 0.533], ["Ga", 0.1668, 0.1663, 0.5337], ["Ga", 0.3322, 0.4996, 0.5321], ["Ga", 0.4978, 0.8328, 0.5313], ["Ga", 0.4996, 0.3331, 0.5321], ["Ga", 0.6661, 0.6659, 0.5312], ["Ga", 0.8354, 0.0013, 0.5323], ["Ga", 0.6673, 0.1666, 0.5328], ["Ga", 0.8333, 0.4993, 0.5322], ["Ga", 0.0007, 0.8341, 0.5325], ["Ga", 0.0009, 0.3344, 0.533], ["N", 0.0, 0.5, 0.5191], ["N", 0.1667, 0.8333, 0.5191], ["N", 0.0, 0.0, 0.5191], ["N", 0.1667, 0.3333, 0.5191], ["N", 0.3333, 0.6667, 0.5191], ["N", 0.3333, 0.1667, 0.5191], ["N", 0.5, 0.5, 0.5191], ["N", 0.6667, 0.8333, 0.5191], ["N", 0.5, 0.0, 0.5191], ["N", 0.6667, 0.3333, 0.5191], ["N", 0.8333, 0.6667, 0.5191], ["N", 0.8333, 0.1667, 0.5191], ["Ga", 0.0, 0.5, 0.4781], ["Ga", 0.1667, 0.8333, 0.4781], ["Ga", 0.0, 0.0, 0.4781], ["Ga", 0.1667, 0.3333, 0.4781], ["Ga", 0.3333, 0.6667, 0.4781], ["Ga", 0.3333, 0.1667, 0.4781], ["Ga", 0.5, 0.5, 0.4781], ["Ga", 0.6667, 0.8333, 0.4781], ["Ga", 0.5, 0.0, 0.4781], ["Ga", 0.6667, 0.3333, 0.4781], ["Ga", 0.8333, 0.6667, 0.4781], ["Ga", 0.8333, 0.1667, 0.4781], ["N", 0.1667, 0.6667, 0.4648], ["N", 0.3333, 1.0, 0.4648], ["N", 0.1667, 0.1667, 0.4648], ["N", 0.3333, 0.5, 0.4648], ["N", 0.5, 0.8333, 0.4648], ["N", 0.5, 0.3333, 0.4648], ["N", 0.6667, 0.6667, 0.4648], ["N", 0.8333, 1.0, 0.4648], ["N", 0.6667, 0.1667, 0.4648], ["N", 0.8333, 0.5, 0.4648], ["N", 0.0, 0.8333, 0.4648], ["N", 1.0, 0.3333, 0.4648], ["Ga", 0.1667, 0.6667, 0.4238], ["Ga", 0.3333, 1.0, 0.4238], ["Ga", 0.1667, 0.1667, 0.4238], ["Ga", 0.3333, 0.5, 0.4238], ["Ga", 0.5, 0.8333, 0.4238], ["Ga", 0.5, 0.3333, 0.4238], ["Ga", 0.6667, 0.6667, 0.4238], ["Ga", 0.8333, 1.0, 0.4238], ["Ga", 0.6667, 0.1667, 0.4238], ["Ga", 0.8333, 0.5, 0.4238], ["Ga", 0.0, 0.8333, 0.4238], ["Ga", 1.0, 0.3333, 0.4238], ["N", 0.0, 0.5, 0.4104], ["N", 0.1667, 0.8333, 0.4104], ["N", 0.0, 0.0, 0.4104], ["N", 0.1667, 0.3333, 0.4104], ["N", 0.3333, 0.6667, 0.4104], ["N", 0.3333, 0.1667, 0.4104], ["N", 0.5, 0.5, 0.4104], ["N", 0.6667, 0.8333, 0.4104], ["N", 0.5, 0.0, 0.4104], ["N", 0.6667, 0.3333, 0.4104], ["N", 0.8333, 0.6667, 0.4104], ["N", 0.8333, 0.1667, 0.4104], ["Ga", 0.0, 0.5, 0.3695], ["Ga", 0.1667, 0.8333, 0.3695], ["Ga", 0.0, 0.0, 0.3695], ["Ga", 0.1667, 0.3333, 0.3695], ["Ga", 0.3333, 0.6667, 0.3695], ["Ga", 0.3333, 0.1667, 0.3695], ["Ga", 0.5, 0.5, 0.3695], ["Ga", 0.6667, 0.8333, 0.3695], ["Ga", 0.5, 0.0, 0.3695], ["Ga", 0.6667, 0.3333, 0.3695], ["Ga", 0.8333, 0.6667, 0.3695], ["Ga", 0.8333, 0.1667, 0.3695], ["N", 0.1667, 0.6667, 0.3561], ["N", 0.3333, 1.0, 0.3561], ["N", 0.1667, 0.1667, 0.3561], ["N", 0.3333, 0.5, 0.3561], ["N", 0.5, 0.8333, 0.3561], ["N", 0.5, 0.3333, 0.3561], ["N", 0.6667, 0.6667, 0.3561], ["N", 0.8333, 1.0, 0.3561], ["N", 0.6667, 0.1667, 0.3561], ["N", 0.8333, 0.5, 0.3561], ["N", 0.0, 0.8333, 0.3561], ["N", 1.0, 0.3333, 0.3561], ["H", 0.3333, 1.0, 0.3348], ["H", 0.1667, 0.1667, 0.3348], ["H", 0.3333, 0.5, 0.3348], ["H", 0.5, 0.8333, 0.3348], ["H", 0.6667, 0.6667, 0.3348], ["H", 0.6667, 0.1667, 0.3348], ["H", 0.8333, 0.5, 0.3348], ["H", 0.0, 0.8333, 0.3348], ["H", 1.0, 0.3333, 0.3348], ["Ga", 0.0193, 0.501, 0.999], ["Ga", 0.1729, 0.8311, 0.0015], ["Ga", 0.9991, 0.9949, 0.0001], ["Ga", 0.1708, 0.3285, 0.9974], ["Ga", 0.342, 0.6619, 0.9994], ["Ga", 0.3321, 0.1607, 0.0007], ["Ga", 0.4994, 0.4956, 0.9984], ["Ga", 0.6617, 0.8312, 0.999], ["Ga", 0.5028, 0.9986, 0.0016], ["Ga", 0.6737, 0.3335, 0.0001], ["Ga", 0.8365, 0.6664, 0.0016], ["Ga", 0.8395, 0.1672, 0.0022], ["N", 0.1777, 0.668, 0.0139], ["N", 0.3376, 0.9988, 0.0145], ["N", 0.1641, 0.1605, 0.0135], ["N", 0.3338, 0.4924, 0.0134], ["N", 0.5027, 0.8338, 0.0146], ["N", 0.5049, 0.3284, 0.013], ["N", 0.6668, 0.6653, 0.0123], ["N", 0.8335, 0.9951, 0.0134], ["N", 0.6715, 0.169, 0.0136], ["N", 0.8438, 0.5001, 0.0114], ["N", 0.0023, 0.8304, 0.014], ["N", 0.0086, 0.333, 0.0139], ["Ga", 0.1687, 0.6669, 0.0543], ["Ga", 0.334, 0.0002, 0.0547], ["Ga", 0.166, 0.1665, 0.054], ["Ga", 0.3328, 0.4984, 0.0538], ["Ga", 0.5002, 0.833, 0.0547], ["Ga", 0.5004, 0.3326, 0.0539], ["Ga", 0.6655, 0.6665, 0.0537], ["Ga", 0.8334, 0.9988, 0.0542], ["Ga", 0.6671, 0.1671, 0.0545], ["Ga", 0.8353, 0.4998, 0.0539], ["Ga", 0.0007, 0.8338, 0.0546], ["Ga", 0.0025, 0.3339, 0.0542], ["N", 0.0, 0.5, 0.0677], ["N", 0.1667, 0.8333, 0.0677], ["N", 0.0, 0.0, 0.0677], ["N", 0.1667, 0.3333, 0.0677], ["N", 0.3333, 0.6667, 0.0677], ["N", 0.3333, 0.1667, 0.0677], ["N", 0.5, 0.5, 0.0677], ["N", 0.6667, 0.8333, 0.0677], ["N", 0.5, 0.0, 0.0677], ["N", 0.6667, 0.3333, 0.0677], ["N", 0.8333, 0.6667, 0.0677], ["N", 0.8333, 0.1667, 0.0677], ["Ga", 0.0, 0.5, 0.1086], ["Ga", 0.1667, 0.8333, 0.1086], ["Ga", 0.0, 0.0, 0.1086], ["Ga", 0.1667, 0.3333, 0.1086], ["Ga", 0.3333, 0.6667, 0.1086], ["Ga", 0.3333, 0.1667, 0.1086], ["Ga", 0.5, 0.5, 0.1086], ["Ga", 0.6667, 0.8333, 0.1086], ["Ga", 0.5, 0.0, 0.1086], ["Ga", 0.6667, 0.3333, 0.1086], ["Ga", 0.8333, 0.6667, 0.1086], ["Ga", 0.8333, 0.1667, 0.1086], ["N", 0.1667, 0.6667, 0.122], ["N", 0.3333, 1.0, 0.122], ["N", 0.1667, 0.1667, 0.122], ["N", 0.3333, 0.5, 0.122], ["N", 0.5, 0.8333, 0.122], ["N", 0.5, 0.3333, 0.122], ["N", 0.6667, 0.6667, 0.122], ["N", 0.8333, 1.0, 0.122], ["N", 0.6667, 0.1667, 0.122], ["N", 0.8333, 0.5, 0.122], ["N", 0.0, 0.8333, 0.122], ["N", 1.0, 0.3333, 0.122], ["Ga", 0.1667, 0.6667, 0.1629], ["Ga", 0.3333, 1.0, 0.1629], ["Ga", 0.1667, 0.1667, 0.1629], ["Ga", 0.3333, 0.5, 0.1629], ["Ga", 0.5, 0.8333, 0.1629], ["Ga", 0.5, 0.3333, 0.1629], ["Ga", 0.6667, 0.6667, 0.1629], ["Ga", 0.8333, 1.0, 0.1629], ["Ga", 0.6667, 0.1667, 0.1629], ["Ga", 0.8333, 0.5, 0.1629], ["Ga", 0.0, 0.8333, 0.1629], ["Ga", 1.0, 0.3333, 0.1629], ["N", 0.0, 0.5, 0.1763], ["N", 0.1667, 0.8333, 0.1763], ["N", 0.0, 0.0, 0.1763], ["N", 0.1667, 0.3333, 0.1763], ["N", 0.3333, 0.6667, 0.1763], ["N", 0.3333, 0.1667, 0.1763], ["N", 0.5, 0.5, 0.1763], ["N", 0.6667, 0.8333, 0.1763], ["N", 0.5, 0.0, 0.1763], ["N", 0.6667, 0.3333, 0.1763], ["N", 0.8333, 0.6667, 0.1763], ["N", 0.8333, 0.1667, 0.1763], ["Ga", 0.0, 0.5, 0.2173], ["Ga", 0.1667, 0.8333, 0.2173], ["Ga", 0.0, 0.0, 0.2173], ["Ga", 0.1667, 0.3333, 0.2173], ["Ga", 0.3333, 0.6667, 0.2173], ["Ga", 0.3333, 0.1667, 0.2173], ["Ga", 0.5, 0.5, 0.2173], ["Ga", 0.6667, 0.8333, 0.2173], ["Ga", 0.5, 0.0, 0.2173], ["Ga", 0.6667, 0.3333, 0.2173], ["Ga", 0.8333, 0.6667, 0.2173], ["Ga", 0.8333, 0.1667, 0.2173], ["N", 0.1667, 0.6667, 0.2306], ["N", 0.3333, 1.0, 0.2306], ["N", 0.1667, 0.1667, 0.2306], ["N", 0.3333, 0.5, 0.2306], ["N", 0.5, 0.8333, 0.2306], ["N", 0.5, 0.3333, 0.2306], ["N", 0.6667, 0.6667, 0.2306], ["N", 0.8333, 1.0, 0.2306], ["N", 0.6667, 0.1667, 0.2306], ["N", 0.8333, 0.5, 0.2306], ["N", 0.0, 0.8333, 0.2306], ["N", 1.0, 0.3333, 0.2306], ["H", 0.3333, 1.0, 0.252], ["H", 0.1667, 0.1667, 0.252], ["H", 0.3333, 0.5, 0.252], ["H", 0.5, 0.8333, 0.252], ["H", 0.6667, 0.6667, 0.252], ["H", 0.6667, 0.1667, 0.252], ["H", 0.8333, 0.5, 0.252], ["H", 0.0, 0.8333, 0.252], ["H", 1.0, 0.3333, 0.252], ["Ge", 0.4793, 0.6573, 0.9332], ["B", 0.2059, 0.0368, 0.699], ["O", 0.8204, 0.4759, 0.8221], ["O", 0.6961, 0.7061, 0.6697], ["O", 0.3896, 0.2707, 0.9159], ["O", 0.8697, 0.3274, 0.7252], ["O", 0.6965, 0.1024, 0.9188], ["O", 0.6236, 0.6208, 0.87], ["O", 0.5234, 0.005, 0.9638], ["O", 0.537, 0.6187, 0.8251], ["Ge", 0.9715, 0.4816, 0.7446], ["Ge", 0.8101, 0.2491, 0.9385], ["O", 0.657, 0.3553, 0.7882], ["O", 0.0254, 0.1499, 0.8288], ["O", 0.7295, 0.6533, 0.7965], ["O", 0.0201, 0.1934, 0.7398], ["O", 0.2062, 0.5995, 0.9056], ["O", 0.3233, 0.9655, 0.8303], ["O", 0.8965, 0.1693, 0.6228], ["Ge", 0.1738, 0.2634, 0.8483], ["O", 0.3912, 0.1858, 0.6248], ["B", 0.4003, 0.0267, 0.8538], ["O", 0.293, 0.1263, 0.9632], ["O", 0.4988, 0.9901, 0.86], ["O", 0.3328, 0.3109, 0.8311], ["O", 0.2048, 0.3527, 0.6257], ["Ge", 0.1639, 0.3536, 0.7505], ["O", 0.6379, 0.8172, 0.6211], ["O", 0.1855, 0.9777, 0.9126], ["Ge", 0.3241, 0.5125, 0.6391], ["Ge", 0.0748, 0.525, 0.9304], ["O", 0.1845, 0.8641, 0.6246], ["O", 0.7866, 0.6464, 0.6213], ["O", 0.159, 0.1684, 0.8784], ["O", 0.3621, 0.4957, 0.9203], ["O", 0.4583, 0.6773, 0.9693], ["B", 0.5061, 0.2445, 0.6404], ["O", 0.9436, 0.362, 0.9167], ["O", 0.1996, 0.3124, 0.7831], ["O", 0.3788, 0.2017, 0.777], ["Ge", 0.9496, 0.6197, 0.84], ["O", 0.4981, 0.4862, 0.7845], ["O", 0.8655, 0.1862, 0.9649], ["O", 0.6947, 0.9705, 0.6594], ["O", 0.035, 0.6396, 0.7265], ["Ge", 0.4712, 0.8405, 0.8419], ["O", 0.8946, 0.5013, 0.7745], ["O", 0.1927, 0.0365, 0.6707], ["Ge", 0.6617, 0.6785, 0.6349], ["O", 0.5611, 0.0902, 0.7718], ["O", 0.6417, 0.3275, 0.6261], ["O", 0.6475, 0.6856, 0.9266], ["Ge", 0.4355, 0.9155, 0.7772], ["O", 0.5591, 0.9861, 0.6224], ["O", 0.3287, 0.6567, 0.6242], ["O", 0.5201, 0.4542, 0.6962], ["O", 0.8918, 0.7125, 0.8598], ["Ge", 0.61, 0.8539, 0.7342], ["Ge", 0.3549, 0.3268, 0.7949], ["B", 0.5925, 0.6865, 0.8499], ["O", 0.7463, 0.3635, 0.9559], ["O", 0.9468, 0.1666, 0.6852], ["B", 0.0124, 0.0386, 0.8141], ["O", 0.9882, 0.9473, 0.9596], ["O", 0.9843, 0.6173, 0.932], ["O", 0.9901, 0.9656, 0.6268], ["Ge", 0.1639, 0.97, 0.9485], ["O", 0.7185, 0.0249, 0.7216], ["O", 0.8339, 0.7114, 0.7164], ["Ge", 0.8829, 0.1763, 0.7185], ["O", 0.4935, 0.8122, 0.9188], ["O", 0.515, 0.235, 0.6685], ["O", 0.265, 0.8901, 0.7763], ["O", 0.7204, 0.8979, 0.9593], ["O", 0.1236, 0.485, 0.7551], ["O", 0.0209, 0.5544, 0.8637], ["Ge", 0.8065, 0.5304, 0.9384], ["Ge", 0.3507, 0.3568, 0.942], ["O", 0.9878, 0.7638, 0.6671], ["Ge", 0.1799, 0.5629, 0.8694], ["B", 0.623, 0.9266, 0.6352], ["Ge", 0.4755, 0.2795, 0.7011], ["O", 0.1713, 0.8324, 0.9634], ["O", 0.3057, 0.159, 0.7114], ["Ge", 0.4264, 0.5383, 0.7046], ["O", 0.3269, 0.5253, 0.675], ["O", 0.5025, 0.4402, 0.9625], ["Ge", 0.8267, 0.8135, 0.7799], ["O", 0.3153, 0.428, 0.7304], ["O", 0.1144, 0.5157, 0.9654], ["Ge", 0.8038, 0.4055, 0.6478], ["O", 0.8822, 0.9466, 0.8044], ["O", 0.8097, 0.6624, 0.9618], ["O", 0.7821, 0.2605, 0.6656], ["O", 0.5382, 0.7151, 0.7104], ["Ge", 0.0005, 0.7764, 0.7314], ["O", 0.3894, 0.1206, 0.87], ["O", 0.3094, 0.6957, 0.8498], ["O", 0.4541, 0.8325, 0.7478], ["Ge", 0.0878, 0.9098, 0.646], ["Ge", 0.2809, 0.1352, 0.8941], ["Ge", 0.8379, 0.1432, 0.6568], ["Ge", 0.5416, 0.2336, 0.7646], ["Ge", 0.7773, 0.6726, 0.8883], ["O", 0.4848, 0.8502, 0.8054], ["Ge", 0.603, 0.9533, 0.9398], ["O", 0.7773, 0.4934, 0.675], ["O", 0.7319, 0.5134, 0.906], ["O", 0.9447, 0.4808, 0.6256], ["Ge", 0.8237, 0.6662, 0.6813], ["O", 0.8874, 0.824, 0.909], ["O", 0.1958, 0.3071, 0.9601], ["B", 0.5885, 0.587, 0.8023], ["O", 0.6022, 0.8122, 0.855], ["O", 0.0628, 0.7337, 0.8149], ["O", 0.7102, 0.8261, 0.7581], ["O", 0.4958, 0.5306, 0.6254], ["B", 0.7925, 0.4452, 0.7944], ["O", 0.5774, 0.2792, 0.7292], ["O", 0.1313, 0.9273, 0.7166], ["O", 0.9759, 0.8216, 0.7652], ["Ge", 0.8124, 0.815, 0.9421], ["O", 0.16, 0.4061, 0.8579], ["O", 0.1287, 0.0259, 0.8092], ["Ge", 0.1842, 0.9041, 0.8068]]}, "structure_after_r2scan": {"lattice_angstrom": [[9.567, 5.524, 0.0], [-9.567, 5.524, 0.0], [0.0, 0.0, 47.817]], "sites_fractional": [["Ga", 0.9917, 0.4978, 0.5884], ["Ga", 0.1658, 0.8358, 0.5876], ["Ga", 0.9969, 0.9962, 0.5891], ["Ga", 0.1648, 0.3322, 0.5882], ["Ga", 0.3278, 0.6655, 0.5863], ["Ga", 0.3364, 0.1668, 0.5877], ["Ga", 0.4945, 0.5005, 0.5842], ["Ga", 0.6614, 0.8357, 0.5814], ["Ga", 0.5014, 0.9972, 0.5867], ["Ga", 0.6623, 0.3337, 0.5856], ["Ga", 0.8302, 0.6666, 0.5842], ["Ga", 0.8366, 0.1684, 0.5875], ["N", 0.1596, 0.6651, 0.5745], ["N", 0.337, 0.0012, 0.5737], ["N", 0.166, 0.1642, 0.5753], ["N", 0.3289, 0.4989, 0.5725], ["N", 0.4923, 0.8302, 0.5714], ["N", 0.4985, 0.3363, 0.5728], ["N", 0.6616, 0.6671, 0.5718], ["N", 0.8339, 0.0007, 0.5731], ["N", 0.6683, 0.1686, 0.5741], ["N", 0.8282, 0.4984, 0.5727], ["N", 0.9982, 0.8326, 0.573], ["N", 0.0012, 0.3364, 0.574], ["Ga", 0.165, 0.6664, 0.5333], ["Ga", 0.334, 0.0001, 0.5329], ["Ga", 0.1666, 0.1664, 0.5337], ["Ga", 0.3321, 0.4997, 0.5322], ["Ga", 0.4977, 0.8328, 0.5314], ["Ga", 0.4996, 0.3333, 0.5321], ["Ga", 0.6661, 0.6661, 0.5313], ["Ga", 0.8354, 0.0015, 0.5324], ["Ga", 0.6673, 0.1667, 0.5329], ["Ga", 0.8333, 0.4995, 0.5322], ["Ga", 0.0006, 0.8341, 0.5326], ["Ga", 0.0008, 0.3345, 0.5332], ["N", 0.0, 0.5, 0.5191], ["N", 0.1667, 0.8333, 0.5191], ["N", 0.0, 0.0, 0.5191], ["N", 0.1667, 0.3333, 0.5191], ["N", 0.3333, 0.6667, 0.5191], ["N", 0.3333, 0.1667, 0.5191], ["N", 0.5, 0.5, 0.5191], ["N", 0.6667, 0.8333, 0.5191], ["N", 0.5, 0.0, 0.5191], ["N", 0.6667, 0.3333, 0.5191], ["N", 0.8333, 0.6667, 0.5191], ["N", 0.8333, 0.1667, 0.5191], ["Ga", 0.0, 0.5, 0.4781], ["Ga", 0.1667, 0.8333, 0.4781], ["Ga", 0.0, 0.0, 0.4781], ["Ga", 0.1667, 0.3333, 0.4781], ["Ga", 0.3333, 0.6667, 0.4781], ["Ga", 0.3333, 0.1667, 0.4781], ["Ga", 0.5, 0.5, 0.4781], ["Ga", 0.6667, 0.8333, 0.4781], ["Ga", 0.5, 0.0, 0.4781], ["Ga", 0.6667, 0.3333, 0.4781], ["Ga", 0.8333, 0.6667, 0.4781], ["Ga", 0.8333, 0.1667, 0.4781], ["N", 0.1667, 0.6667, 0.4648], ["N", 0.3333, 1.0, 0.4648], ["N", 0.1667, 0.1667, 0.4648], ["N", 0.3333, 0.5, 0.4648], ["N", 0.5, 0.8333, 0.4648], ["N", 0.5, 0.3333, 0.4648], ["N", 0.6667, 0.6667, 0.4648], ["N", 0.8333, 1.0, 0.4648], ["N", 0.6667, 0.1667, 0.4648], ["N", 0.8333, 0.5, 0.4648], ["N", 0.0, 0.8333, 0.4648], ["N", 1.0, 0.3333, 0.4648], ["Ga", 0.1667, 0.6667, 0.4238], ["Ga", 0.3333, 1.0, 0.4238], ["Ga", 0.1667, 0.1667, 0.4238], ["Ga", 0.3333, 0.5, 0.4238], ["Ga", 0.5, 0.8333, 0.4238], ["Ga", 0.5, 0.3333, 0.4238], ["Ga", 0.6667, 0.6667, 0.4238], ["Ga", 0.8333, 1.0, 0.4238], ["Ga", 0.6667, 0.1667, 0.4238], ["Ga", 0.8333, 0.5, 0.4238], ["Ga", 0.0, 0.8333, 0.4238], ["Ga", 1.0, 0.3333, 0.4238], ["N", 0.0, 0.5, 0.4104], ["N", 0.1667, 0.8333, 0.4104], ["N", 0.0, 0.0, 0.4104], ["N", 0.1667, 0.3333, 0.4104], ["N", 0.3333, 0.6667, 0.4104], ["N", 0.3333, 0.1667, 0.4104], ["N", 0.5, 0.5, 0.4104], ["N", 0.6667, 0.8333, 0.4104], ["N", 0.5, 0.0, 0.4104], ["N", 0.6667, 0.3333, 0.4104], ["N", 0.8333, 0.6667, 0.4104], ["N", 0.8333, 0.1667, 0.4104], ["Ga", 0.0, 0.5, 0.3695], ["Ga", 0.1667, 0.8333, 0.3695], ["Ga", 0.0, 0.0, 0.3695], ["Ga", 0.1667, 0.3333, 0.3695], ["Ga", 0.3333, 0.6667, 0.3695], ["Ga", 0.3333, 0.1667, 0.3695], ["Ga", 0.5, 0.5, 0.3695], ["Ga", 0.6667, 0.8333, 0.3695], ["Ga", 0.5, 0.0, 0.3695], ["Ga", 0.6667, 0.3333, 0.3695], ["Ga", 0.8333, 0.6667, 0.3695], ["Ga", 0.8333, 0.1667, 0.3695], ["N", 0.1667, 0.6667, 0.3561], ["N", 0.3333, 1.0, 0.3561], ["N", 0.1667, 0.1667, 0.3561], ["N", 0.3333, 0.5, 0.3561], ["N", 0.5, 0.8333, 0.3561], ["N", 0.5, 0.3333, 0.3561], ["N", 0.6667, 0.6667, 0.3561], ["N", 0.8333, 1.0, 0.3561], ["N", 0.6667, 0.1667, 0.3561], ["N", 0.8333, 0.5, 0.3561], ["N", 0.0, 0.8333, 0.3561], ["N", 1.0, 0.3333, 0.3561], ["H", 0.3333, 1.0, 0.3348], ["H", 0.1667, 0.1667, 0.3348], ["H", 0.3333, 0.5, 0.3348], ["H", 0.5, 0.8333, 0.3348], ["H", 0.6667, 0.6667, 0.3348], ["H", 0.6667, 0.1667, 0.3348], ["H", 0.8333, 0.5, 0.3348], ["H", 0.0, 0.8333, 0.3348], ["H", 1.0, 0.3333, 0.3348], ["Ga", 0.0167, 0.5029, 0.9982], ["Ga", 0.1699, 0.8318, 0.0012], ["Ga", 0.9955, 0.9956, 0.9999], ["Ga", 0.166, 0.3285, 0.9987], ["Ga", 0.3413, 0.6654, 0.0006], ["Ga", 0.3288, 0.1612, 0.0002], ["Ga", 0.4957, 0.4961, 0.9986], ["Ga", 0.6559, 0.8313, 0.9987], ["Ga", 0.5007, 0.0014, 0.0023], ["Ga", 0.6716, 0.3336, 0.9999], ["Ga", 0.8325, 0.6682, 0.0017], ["Ga", 0.8366, 0.1687, 0.002], ["N", 0.1751, 0.6687, 0.0136], ["N", 0.3343, 0.9998, 0.0145], ["N", 0.1614, 0.1607, 0.0138], ["N", 0.331, 0.4937, 0.0137], ["N", 0.5012, 0.8375, 0.0154], ["N", 0.5024, 0.3294, 0.0125], ["N", 0.6628, 0.6663, 0.0126], ["N", 0.8304, 0.9962, 0.013], ["N", 0.6702, 0.1708, 0.014], ["N", 0.8417, 0.5023, 0.0111], ["N", 0.9996, 0.8314, 0.0139], ["N", 0.0052, 0.3352, 0.0139], ["Ga", 0.1682, 0.6669, 0.0542], ["Ga", 0.3335, 0.0003, 0.0547], ["Ga", 0.1656, 0.1662, 0.0541], ["Ga", 0.3326, 0.4985, 0.054], ["Ga", 0.5004, 0.8338, 0.0551], ["Ga", 0.5001, 0.3326, 0.0537], ["Ga", 0.665, 0.6668, 0.0539], ["Ga", 0.833, 0.999, 0.054], ["Ga", 0.6671, 0.1675, 0.0547], ["Ga", 0.8352, 0.5001, 0.0536], ["Ga", 0.0004, 0.8339, 0.0545], ["Ga", 0.002, 0.3344, 0.0542], ["N", 0.0, 0.5, 0.0677], ["N", 0.1667, 0.8333, 0.0677], ["N", 0.0, 0.0, 0.0677], ["N", 0.1667, 0.3333, 0.0677], ["N", 0.3333, 0.6667, 0.0677], ["N", 0.3333, 0.1667, 0.0677], ["N", 0.5, 0.5, 0.0677], ["N", 0.6667, 0.8333, 0.0677], ["N", 0.5, 0.0, 0.0677], ["N", 0.6667, 0.3333, 0.0677], ["N", 0.8333, 0.6667, 0.0677], ["N", 0.8333, 0.1667, 0.0677], ["Ga", 0.0, 0.5, 0.1086], ["Ga", 0.1667, 0.8333, 0.1086], ["Ga", 0.0, 0.0, 0.1086], ["Ga", 0.1667, 0.3333, 0.1086], ["Ga", 0.3333, 0.6667, 0.1086], ["Ga", 0.3333, 0.1667, 0.1086], ["Ga", 0.5, 0.5, 0.1086], ["Ga", 0.6667, 0.8333, 0.1086], ["Ga", 0.5, 0.0, 0.1086], ["Ga", 0.6667, 0.3333, 0.1086], ["Ga", 0.8333, 0.6667, 0.1086], ["Ga", 0.8333, 0.1667, 0.1086], ["N", 0.1667, 0.6667, 0.122], ["N", 0.3333, 1.0, 0.122], ["N", 0.1667, 0.1667, 0.122], ["N", 0.3333, 0.5, 0.122], ["N", 0.5, 0.8333, 0.122], ["N", 0.5, 0.3333, 0.122], ["N", 0.6667, 0.6667, 0.122], ["N", 0.8333, 1.0, 0.122], ["N", 0.6667, 0.1667, 0.122], ["N", 0.8333, 0.5, 0.122], ["N", 0.0, 0.8333, 0.122], ["N", 1.0, 0.3333, 0.122], ["Ga", 0.1667, 0.6667, 0.1629], ["Ga", 0.3333, 1.0, 0.1629], ["Ga", 0.1667, 0.1667, 0.1629], ["Ga", 0.3333, 0.5, 0.1629], ["Ga", 0.5, 0.8333, 0.1629], ["Ga", 0.5, 0.3333, 0.1629], ["Ga", 0.6667, 0.6667, 0.1629], ["Ga", 0.8333, 1.0, 0.1629], ["Ga", 0.6667, 0.1667, 0.1629], ["Ga", 0.8333, 0.5, 0.1629], ["Ga", 0.0, 0.8333, 0.1629], ["Ga", 1.0, 0.3333, 0.1629], ["N", 0.0, 0.5, 0.1763], ["N", 0.1667, 0.8333, 0.1763], ["N", 0.0, 0.0, 0.1763], ["N", 0.1667, 0.3333, 0.1763], ["N", 0.3333, 0.6667, 0.1763], ["N", 0.3333, 0.1667, 0.1763], ["N", 0.5, 0.5, 0.1763], ["N", 0.6667, 0.8333, 0.1763], ["N", 0.5, 0.0, 0.1763], ["N", 0.6667, 0.3333, 0.1763], ["N", 0.8333, 0.6667, 0.1763], ["N", 0.8333, 0.1667, 0.1763], ["Ga", 0.0, 0.5, 0.2173], ["Ga", 0.1667, 0.8333, 0.2173], ["Ga", 0.0, 0.0, 0.2173], ["Ga", 0.1667, 0.3333, 0.2173], ["Ga", 0.3333, 0.6667, 0.2173], ["Ga", 0.3333, 0.1667, 0.2173], ["Ga", 0.5, 0.5, 0.2173], ["Ga", 0.6667, 0.8333, 0.2173], ["Ga", 0.5, 0.0, 0.2173], ["Ga", 0.6667, 0.3333, 0.2173], ["Ga", 0.8333, 0.6667, 0.2173], ["Ga", 0.8333, 0.1667, 0.2173], ["N", 0.1667, 0.6667, 0.2306], ["N", 0.3333, 1.0, 0.2306], ["N", 0.1667, 0.1667, 0.2306], ["N", 0.3333, 0.5, 0.2306], ["N", 0.5, 0.8333, 0.2306], ["N", 0.5, 0.3333, 0.2306], ["N", 0.6667, 0.6667, 0.2306], ["N", 0.8333, 1.0, 0.2306], ["N", 0.6667, 0.1667, 0.2306], ["N", 0.8333, 0.5, 0.2306], ["N", 0.0, 0.8333, 0.2306], ["N", 1.0, 0.3333, 0.2306], ["H", 0.3333, 1.0, 0.252], ["H", 0.1667, 0.1667, 0.252], ["H", 0.3333, 0.5, 0.252], ["H", 0.5, 0.8333, 0.252], ["H", 0.6667, 0.6667, 0.252], ["H", 0.6667, 0.1667, 0.252], ["H", 0.8333, 0.5, 0.252], ["H", 0.0, 0.8333, 0.252], ["H", 1.0, 0.3333, 0.252], ["Ge", 0.4695, 0.6672, 0.9345], ["B", 0.2002, 0.0396, 0.6992], ["O", 0.8028, 0.487, 0.8185], ["O", 0.6904, 0.7068, 0.6698], ["O", 0.3574, 0.2846, 0.9144], ["O", 0.872, 0.3283, 0.728], ["O", 0.689, 0.1056, 0.9184], ["O", 0.6655, 0.6379, 0.8644], ["O", 0.5228, 0.0157, 0.9647], ["O", 0.5251, 0.6293, 0.8276], ["Ge", 0.9853, 0.4861, 0.7456], ["Ge", 0.8015, 0.2523, 0.9381], ["O", 0.7042, 0.409, 0.7733], ["O", 0.0433, 0.1812, 0.8253], ["O", 0.7391, 0.6992, 0.8047], ["O", 0.0352, 0.2032, 0.7396], ["O", 0.1761, 0.6095, 0.9012], ["O", 0.2771, 0.9626, 0.8447], ["O", 0.89, 0.1696, 0.6235], ["Ge", 0.1908, 0.2716, 0.8466], ["O", 0.3887, 0.1881, 0.6244], ["B", 0.3953, 0.028, 0.8608], ["O", 0.2832, 0.1249, 0.9631], ["O", 0.4979, 0.9941, 0.8598], ["O", 0.35, 0.3196, 0.8296], ["O", 0.2021, 0.3536, 0.6259], ["Ge", 0.1812, 0.3647, 0.7488], ["O", 0.6375, 0.8211, 0.6214], ["O", 0.1713, 0.9795, 0.913], ["Ge", 0.3228, 0.5127, 0.6394], ["Ge", 0.0606, 0.5328, 0.9289], ["O", 0.1833, 0.8684, 0.6247], ["O", 0.7851, 0.649, 0.6216], ["O", 0.1578, 0.144, 0.8716], ["O", 0.334, 0.5102, 0.9235], ["O", 0.4622, 0.6898, 0.9709], ["B", 0.5037, 0.246, 0.6399], ["O", 0.9295, 0.3677, 0.9158], ["O", 0.2215, 0.3424, 0.7827], ["O", 0.4049, 0.2336, 0.7756], ["Ge", 0.951, 0.6038, 0.8377], ["O", 0.5242, 0.5153, 0.7861], ["O", 0.8599, 0.1938, 0.9647], ["O", 0.6901, 0.9732, 0.6602], ["O", 0.0206, 0.639, 0.7282], ["Ge", 0.4708, 0.8405, 0.8443], ["O", 0.943, 0.4884, 0.7808], ["O", 0.1838, 0.0374, 0.6711], ["Ge", 0.6596, 0.681, 0.6348], ["O", 0.5818, 0.1208, 0.7774], ["O", 0.6404, 0.3281, 0.626], ["O", 0.6335, 0.6937, 0.9253], ["Ge", 0.4586, 0.9431, 0.7815], ["O", 0.5542, 0.9863, 0.6228], ["O", 0.3262, 0.6564, 0.6245], ["O", 0.5293, 0.4596, 0.696], ["O", 0.9279, 0.6744, 0.8684], ["Ge", 0.6094, 0.8597, 0.7357], ["Ge", 0.3769, 0.3539, 0.7939], ["B", 0.5962, 0.6937, 0.8518], ["O", 0.7308, 0.36, 0.9567], ["O", 0.9456, 0.1698, 0.6857], ["B", 0.0251, 0.0667, 0.8106], ["O", 0.977, 0.9433, 0.9598], ["O", 0.9635, 0.6179, 0.9329], ["O", 0.9854, 0.9653, 0.6268], ["Ge", 0.1528, 0.9683, 0.9487], ["O", 0.7311, 0.0287, 0.7242], ["O", 0.8298, 0.7197, 0.7155], ["Ge", 0.8916, 0.1828, 0.7198], ["O", 0.474, 0.8181, 0.9206], ["O", 0.5112, 0.2357, 0.6679], ["O", 0.2898, 0.9174, 0.7853], ["O", 0.716, 0.9051, 0.9587], ["O", 0.1502, 0.5032, 0.7462], ["O", 0.0243, 0.5034, 0.8482], ["Ge", 0.7857, 0.5262, 0.9398], ["Ge", 0.3287, 0.3662, 0.9422], ["O", 0.9848, 0.763, 0.6669], ["Ge", 0.1784, 0.5555, 0.8665], ["B", 0.6204, 0.9295, 0.6357], ["Ge", 0.4707, 0.28, 0.7003], ["O", 0.1633, 0.8311, 0.9633], ["O", 0.2995, 0.1649, 0.7108], ["Ge", 0.4364, 0.5456, 0.7044], ["O", 0.3305, 0.5257, 0.6753], ["O", 0.4837, 0.4429, 0.962], ["Ge", 0.8288, 0.8314, 0.7804], ["O", 0.3378, 0.429, 0.7307], ["O", 0.1041, 0.5217, 0.9635], ["Ge", 0.8019, 0.4072, 0.648], ["O", 0.8983, 0.9906, 0.7977], ["O", 0.7888, 0.6601, 0.9624], ["O", 0.7805, 0.264, 0.6665], ["O", 0.5272, 0.7241, 0.7111], ["Ge", 0.993, 0.7805, 0.7315], ["O", 0.4131, 0.1271, 0.8798], ["O", 0.3008, 0.7032, 0.8485], ["O", 0.4658, 0.8609, 0.7508], ["Ge", 0.0837, 0.9106, 0.6461], ["Ge", 0.2738, 0.1351, 0.8946], ["Ge", 0.8341, 0.1453, 0.6577], ["Ge", 0.5613, 0.2536, 0.7624], ["Ge", 0.7931, 0.6668, 0.8883], ["O", 0.509, 0.8726, 0.8086], ["Ge", 0.5953, 0.9595, 0.94], ["O", 0.7748, 0.4955, 0.6749], ["O", 0.7087, 0.5075, 0.9077], ["O", 0.9429, 0.4821, 0.6257], ["Ge", 0.82, 0.6678, 0.681], ["O", 0.8822, 0.8183, 0.9096], ["O", 0.1754, 0.3023, 0.9612], ["B", 0.5963, 0.6143, 0.8057], ["O", 0.589, 0.805, 0.8618], ["O", 0.048, 0.7455, 0.8157], ["O", 0.6936, 0.8067, 0.7587], ["O", 0.4942, 0.5325, 0.6253], ["B", 0.815, 0.4588, 0.7911], ["O", 0.5692, 0.2564, 0.726], ["O", 0.1304, 0.9311, 0.7177], ["O", 0.9659, 0.8184, 0.7654], ["Ge", 0.7992, 0.8137, 0.9413], ["O", 0.2093, 0.4165, 0.8648], ["O", 0.1316, 0.0362, 0.8086], ["Ge", 0.1862, 0.9144, 0.8133]]}, "definitions": "The barrier for holes is the channel's valence edge less the insulator's, and that for electrons is the insulator's conduction edge less the channel's. By our own rule, the glass's valence edge passes over one filled level for every 20 anions, which in oxides usually puts it 0.2 to 0.7 eV under the highest, and with nitrogen can put it further. Its conduction edge passes over up to as many empty levels that are spread over fewer than ten atoms.", "run_times": ["r²SCAN and HSE06 on the channel's crystal (4 atoms): 11 s on 16 vCPUs (Intel Xeon).", "melt, quench and vibrations of the glass with PET-MAD, 6 runs (116 atoms): 2,607 to 2,742 s each on 4 vCPUs (AMD EPYC).", "r²SCAN relaxation of the glass in the DFT code, 6 runs (116 atoms): 144 to 982 s each on 16 vCPUs (AMD EPYC, Intel Xeon).", "levels of the glass in the DFT code, once with HSE06 and twice with dielectric-dependent PBE0, 6 runs (116 atoms): 396 to 903 s each on 16 vCPUs (AMD EPYC, Intel Xeon).", "melt and quench of the insulator on the channel with PET-MAD, 10 runs (293 atoms): 1,197 to 1,933 s each on 16 vCPUs (AMD EPYC).", "r²SCAN relaxation of the stack in the DFT code, 10 runs (383 atoms): 331 to 1,830 s each on 16 vCPUs (AMD EPYC, Intel Xeon)."]}